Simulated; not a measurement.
{"formula": "YAlO3", "space_group": "Pnma", "property": "barrier to an ion's migration", "of": {"ion": "O", "charge": -2, "mechanism": "vacancy", "path": "the easiest"}, "method": {"name": "HSE06 in a supercell, on paths from nudged elastic bands in the learned potential PET-MAD", "program": "The DFT code, with UPET 0.3.1 and ASE 3.30 for the paths", "known_error": "In our tests on 21 barriers of charged defects in insulators, nearly all of them vacancies, HSE06 missed the measured one by 0.16 eV on average and was too low in 17, where r²SCAN missed by 0.13 eV."}, "notes": ["The barrier is the least energy, above the lowest form of one isolated vacancy, at which the hops that were found join into an endless path. The energy to make the vacancy, its binding to other defects, and zero-point motion are left out.", "The supercell has 80 atoms and repeats every 10.4 Å, with the crystal's lattice held. The vacancy is made by removing O²⁻, against a uniform background charge, so no polaron goes with it. The lattice is r²SCAN's, and HSE06's own could give another barrier. The potential has no notion of charge, so its own energies may be those of another charge.", "The potential's own values come from structures that the learned potential PET-MAD relaxed and DFT didn't. The potential was trained on r²SCAN, and has no notion of charge.", "HSE06 samples the supercell's whole zone with one special k-point.", "Within one search, any second potential only recalculates the energies, with no atom moved, and its figures aren't given here.", "An element's sites are numbered in the order in which the structure lists them.", "Fixed settings of the search for hops, unless a run says otherwise: BFGS relaxes the defect's forms to 0.015 eV/Å or for 150 steps, whichever comes first. A band starts with 5 to 9 images between its ends, and has springs of 1 eV/Å² and the improved tangent. FIRE moves it to 0.3 eV/Å or for 25 steps, and then, with its top image climbing and looser limits for the others, to 0.04 eV/Å or for 80 steps. A band that passes a resting place is split there. A top image that hasn't settled is then moved on its own, by BFGS. A hop is given up if its ends relax to other places, if over 0.12 eV/Å is left on its top image, or if an atom jumps over 2.2 Å between images. In a larger cell BFGS relaxes each form and saddle to 0.01 eV/Å or for 110 steps, with a saddle kept from moving along its band. Any band still running 120 minutes into the search is stopped, and so is any relaxation at 180 minutes.", "Fixed settings of DFT's correction of a hop: it takes up to 10 quasi-Newton steps, which start from the potential's force constants and move no atom over 0.2 Å. They end once the next is predicted to change the energy by under 0.02 eV, or 0.06 after the last that is allowed, and that change is added. A saddle whose first forces reach 0.15 eV/Å (rms) is also tested by a step off it, if any step is left. HSE06 takes its own such steps after the semilocal functional's, from that one's geometry and force constants wherever it has settled the cell.", "The remaining notes are on the crystal's structure and ground state.", "The gap in r²SCAN is typically 20 to 30% too narrow, by our tests."], "caution": "Some of these results are doubtful; see the notes after them.", "structure": {"cell": {"a": 5.326, "b": 7.378, "c": 5.18}, "sites": [["Y", "4c", 0.0528, 0.25, 0.4879], ["Al", "4a", 0, 0, 0], ["O", "4c", 0.4783, 0.25, 0.584], ["O", "8d", 0.2066, 0.5443, 0.7063]], "relaxed_in": "r²SCAN", "starting_structure": "a calculated one from the Materials Project"}, "values": {"barrier_eV": 0.56, "path_crosses_the_crystal": "along a", "hops_calculated_in_DFT": [{"between": "O2 and O1", "length_Å": 2.66, "direction": "along ⟨112⟩", "saddle_above_the_lowest_form_eV": 0.56}, {"between": "O2 and O2", "length_Å": 2.7, "direction": "in the ac plane", "saddle_above_the_lowest_form_eV": 0.56}, {"between": "O2 and O2", "length_Å": 2.71, "saddle_above_the_lowest_form_eV": 0.65}, {"between": "O2 and O1", "length_Å": 2.69, "saddle_above_the_lowest_form_eV": 0.69}, {"between": "O2 and O1", "length_Å": 2.72, "saddle_above_the_lowest_form_eV": 0.75}, {"between": "O2 and O1", "length_Å": 2.72, "saddle_above_the_lowest_form_eV": 0.87}], "energy_above_the_lowest_form_eV": {"O2": 0.0, "O1": 0.02}, "neighbours_of_the_moving_ion": {"at_the_limiting_saddle": "1 Al at 1.74 Å and 2 Y at 2.14 to 2.32 Å", "nearest_other_atom_there": "O at 2.49 Å", "nearest_Al_there_had_they_not_moved": "1.54 Å", "nearest_Al_when_it_is_on_its_lattice_site": "2 at 1.91 Å"}, "by_the_learned_potential_alone": {"barrier_without_size_correction_eV": null, "energies_along_the_limiting_hop_without_size_correction_eV": [0.02, 0.57, 1.23, 1.53, 1.3, 0.89, 0.02], "limiting_hop_bows_by_Å": 0.2}}, "ground_state": {"method": "r²SCAN", "program": "dft", "energy_above_hull_meV_per_atom": 0, "magnetic_order": "none"}, "notes_on_the_results": {"notes": ["As the potential relaxes it in this supercell, without DFT, the vacancy is lowest at O1. It is 0.02 eV higher at O2.", "The barrier isn't corrected for the strain between the defect and its periodic copies, which is often worth 0.1 eV. The potential's correction, from a cell of 320 atoms (14.9 Å), wasn't applied, since the potential is too far from HSE06 here. By a sum over point charges, the charge's interaction with its copies makes the barrier too high by about 0.5 eV divided by the static permittivity, which wasn't calculated.", "For comparison, r²SCAN by the DFT code puts the limiting saddle 0.60 eV above the same form of the vacancy, in the same supercell, where HSE06 has 0.56.", "On the vacancy as r²SCAN had relaxed it, HSE06 found forces of 0.14 eV/Å (rms), and took 1 step, which moved atoms by up to 0.03 Å. On the saddle as r²SCAN had relaxed it, HSE06 found forces of 0.06 eV/Å (rms), and took 1 step, which moved atoms by up to 0.03 Å.", "HSE06's barrier was sought only for the easiest path. In the semilocal functional, the easiest path takes 0.60 eV, and joining hops into one network in all three directions takes 0.67 eV, by a calculation that rests partly on structures which only the potential relaxed.", "The potential's own barrier has no value, since the top of a hop that may decide the barrier changes from 1.53 to 0.79 eV between supercells of 80 and 320 atoms. Taken as they stand, its energies give 1.53 eV in this supercell.", "The search follows a limited number of forms and hops, and can miss a lower path. Of 13 candidate hops, 9 were followed to a saddle."]}, "run_times": {"this_property": ["HSE06 single point, 17 runs: from 9 s (20 atoms, 3×3×3 k-mesh) to 34 s (79 atoms, 1 k-point, charged cell) on 16 vCPUs (AMD EPYC), summing to 7.6 min.", "r²SCAN single point, 26 runs: from 6 s (20 atoms, 3×3×3 k-mesh) to 19 s (79 atoms, 1 k-point, charged cell) on 4 vCPUs (AMD EPYC), summing to 7.1 min.", "The learned potential PET-MAD, relaxations and nudged elastic bands for a vacancy's hops (79 atoms, at least 9 paths, minima and saddles relaxed again with 319 atoms): 8.9 min on 16 vCPUs (AMD EPYC).", "The learned potential PET-MAD, finite-difference Hessian to precondition DFT's steps, 8 runs (79 atoms): 49 to 62 s each on 4 vCPUs (Intel Xeon), summing to 7.2 min.", "Together these used 5.4 vCPU-hours."]}}